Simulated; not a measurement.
{"formula": "ZrNiRuAl", "space_group": "F-43m", "property": "optical response and colour of a metal", "method": {"name": "r²SCAN", "program": "dft", "known_error": "In our tests on 21 metals, its reflectance near 633 nm missed the measured one by 4 percentage points in the median, but by 19 to 28 in copper, TiN and AuAl₂, and in an earlier test by 38 in VN."}, "notes": ["The spectrum is that of independent particles, without local fields or spin–orbit coupling. The free electrons' damping isn't calculated, but taken as 0.1 eV. The transitions between bands are smeared by 0.1 eV, and their lifetimes, which would smooth peaks and dips, are left out.", "A reflectance is a flat surface's at normal incidence, and the colour is that of its mirror reflection in daylight. They and ε are means over polarisations. The film is free-standing and has that mean ε, and the sunlight is AM1.5G. The sphere is far smaller than the wavelength, and a value for a range is a mean over photon energy. The dip is the lowest clear local minimum from 390 to 750 nm, and its place is only rough.", "These are the figures of the magnetic order that is given, and can change much with that order. The plasma energy and colour can be far off if the moments are false.", "The lowest plasmon is taken as the first energy at which ε₁ rises through zero with an ε₂ under 2, or under 5 if that zero is sharp. The strongest peak of energy loss can lie far higher. Over 8 eV ε₁ often grazes zero, so the plasmon can be many eV wide, and another zero could have counted. Its energy hasn't been tested against measurement."], "caution": "The crystal's structure or ground state is in some doubt; see the notes after the results.", "values": {"unscreened_plasma_energy_of_free_electrons_eV": 4.0, "lowest_plasmon_eV": 15.76, "interband_onset_eV": null, "reflectance_percent": {"450 nm": 47, "550 nm": 44, "633 nm": 44, "650 nm": 45}, "permittivity_at_633_nm": {"ε1": 6.7, "ε2": 15}, "dip_in_reflectance": {"wavelength_nm": 580, "reflectance_percent": 42}, "interband_ε2": {"0.5 eV": 40, "0.75 eV": 38, "1 eV": 18, "1.25 eV": 19, "1.5 eV": 19, "2 eV": 15, "3 eV": 20, "5 eV": 12}, "colour_CIELAB": {"L*": 72, "a*": 1, "b*": -4, "C*": 4}, "sunlight_absorbed_by_an_opaque_piece_percent": 49, "daylight_through_a_10_nm_film_percent": 28, "absorption_of_a_small_sphere_in_water_um2_per_um3": {"400 to 700 nm": 11, "700 to 1350 nm": 6.3}, "mean_interband_ε2_from_800_to_2500_nm": 27}, "structure": {"cell": {"a": 6.193}, "sites": [["Zr", "4a", 0, 0, 0], ["Ni", "4c", 0.25, 0.25, 0.25], ["Ru", "4d", 0.75, 0.75, 0.75], ["Al", "4b", 0.5, 0.5, 0.5]], "relaxed_in": "r²SCAN", "starting_structure": "a calculated one from the Alexandria database"}, "ground_state": {"method": "r²SCAN", "program": "dft", "energy_above_hull_meV_per_atom": 71, "magnetic_order": "ferromagnetic"}, "notes_on_the_results": {"notes": ["The mean ε₁ first rises through zero at 1.08 eV, but with an ε₂ of 17 that is too damped to count as a plasmon. The lowest zero that is sharp, or has little loss, is the plasmon at 15.76 eV.", "Up to 8 eV, the mean ε₂ of the transitions between bands has local peaks of 44 at 0.6 eV, 20 at 2.9 eV and 19 at 4.4 eV. It is already over 1 at 0.3 eV, the lowest energy that is looked at, so no onset is given. A clear window, in which it stays under 1 just above the plasmon, is looked for only where the plasmon lies under 5 eV.", "Between 0.5 and 5 eV, a small sphere of it in water absorbs with its most prominent peak at 3.36 eV, where its cross-section for each volume is 20 μm² per μm³ and ε is 3.8 + 14i. By 5 eV that cross-section has risen further, to 42. The sphere's plasmon needs ε₁ near −3.5 and a small ε₂.", "The remaining notes are on the crystal's structure and ground state.", "DFT often gives a metal weak moments that the real one lacks, so this one's may not be real."]}, "run_times": {"this_property": ["r²SCAN single point with independent-particle optics (4 atoms, 16×16×16 k-mesh, 60 bands, k·p interpolation between the k-points, spin-polarised): 68 s on 4 vCPUs (Intel Xeon)."]}}